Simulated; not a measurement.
{"formula": "La2NiAl7", "space_group": "I4_1md", "property": "plasma frequency and Fermi velocity", "method": {"name": "r²SCAN", "program": "The DFT code and BoltzTraP2 26.3.1", "known_error": "In our tests on 28 metals, its plasma frequencies missed the measured ones by 13% in the median and were mostly too high, most of all in the magnets Fe and FeSn, at 1.7 and 2.6 times the measured."}, "notes": ["BoltzTraP2 interpolated the bands from 840 irreducible k-points. The sums over the Fermi surface are at 300 K, without spin–orbit coupling. The plasma frequency is Drude's, unscreened. All electrons are taken to have one mean free path λ, which isn't calculated. Correlations that make electrons heavier are left out."], "structure": {"cell": {"a": 6.136, "c": 21.408}, "sites": [["La", "4a", 0, 0, 0], ["La", "4a", 0, 0, 0.4968], ["Ni", "4a", 0, 0, 0.681], ["Al", "4a", 0, 0, 0.1836], ["Al", "4a", 0, 0, 0.3036], ["Al", "4a", 0, 0, 0.7912], ["Al", "16c", 0.2276, 0.2594, 0.8731]], "relaxed_in": "r²SCAN", "starting_structure": "a calculated one from the Materials Project"}, "values": {"plasma_frequency_eV": 3.13, "rms_fermi_velocity_1e5_m_per_s": 6.01, "resistivity_times_mean_free_path_1e-16_ohm_m2": 33.2, "lowest_plasma_frequency_eV": 2.67, "highest_plasma_frequency_eV": 3.34, "resistivity_times_mean_free_path_along_best_axis_1e-16_ohm_m2": 30.6, "resistivity_times_mean_free_path_along_worst_axis_1e-16_ohm_m2": 40.1}, "ground_state": {"method": "r²SCAN", "program": "dft", "energy_above_hull_meV_per_atom": 13, "magnetic_order": "none"}, "notes_on_the_results": {"notes": ["The plasma frequency is 3.34 eV in the ab plane and 2.67 along c, with a root mean square of 3.13. On their own k-mesh, these sums have 0.21 states per eV and atom at the Fermi level.", "The resistivity times λ is 30.6 × 10⁻¹⁶ Ω m² in the ab plane and 40.1 along c, with a harmonic mean of 33.2."]}, "run_times": {"this_property": ["r²SCAN single point with band energies, 9 runs (20 atoms, 147 k-points): from 16 s (bands at 30 k-points) to 81 s (bands at 840 k-points) on 16 vCPUs (AMD EPYC), summing to 8.1 min.", "BoltzTraP2, band interpolation and Boltzmann transport, 5 runs (20 atoms, 6 bands): from 2 s (30 irreducible k-points) to 8 s (840 irreducible k-points) on 4 vCPUs (AMD EPYC), summing to 25 s.", "Together these used 2.2 vCPU-hours."]}}